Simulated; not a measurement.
{"formula": "FeAsO4", "space_group": "P2_1/c", "property": "band gap", "method": {"name": "HSE06, without phonons or spin–orbit coupling", "program": "dft", "known_error": "In our tests on 44 magnetic insulators of 3d metals, HSE06 missed the measured gap, mostly an edge of absorption, by 0.7 eV on average, and was usually too wide."}, "notes": ["HSE06's band edges were sought on its k-mesh, at points where the ground state's bands lie at or near their edges, and where its own levels pointed to a narrower gap. So a place that symmetry doesn't fix is usually taken from those bands, and is only rough.", "Excitations within a partly filled d shell can absorb light far below this gap.", "Coordinates of k are in the reciprocal axes of the conventional cell.", "The remaining notes are on the crystal's structure and ground state.", "r²SCAN+U can choose the wrong magnetic order, or give one to a crystal that really has none."], "caution": "The crystal's structure or ground state is in some doubt; see the notes after the results.", "structure": {"cell": {"a": 5.04, "b": 8.133, "c": 7.991, "beta": 113.24}, "sites": [["Fe", "4e", 0.0895, 0.0398, 0.3252], ["As", "4e", 0.3491, 0.7022, 0.5744], ["O", "4e", 0.1339, 0.6256, 0.0242], ["O", "4e", 0.2353, 0.5781, 0.3923], ["O", "4e", 0.308, 0.2365, 0.3673], ["O", "4e", 0.3268, 0.6038, 0.7524]], "relaxed_in": "r²SCAN+U (U = 2.5 eV on Fe)", "starting_structure": "a measured one from the Crystallography Open Database"}, "values": {"band_gap_eV": 4.11, "gap_type": "direct", "valence_top_at": "near k = (0.5, 0.25, 0)", "conduction_bottom_at": "near k = (0.5, 0.25, 0)", "least_direct_gap_eV": 4.11, "sizes_of_the_largest_moments_within_atomic_spheres_μB": {"Fe": 3.94, "O": 0.12}}, "measured": ["Measured: ordered moment 4.01 μB (for Fe, 4.2 K, time-of-flight neutron powder diffraction)."], "ground_state": {"method": "r²SCAN+U", "program": "dft", "energy_above_hull_meV_per_atom": 0, "band_gap_eV": 2.97, "magnetic_order": "antiferromagnetic"}, "notes_on_the_results": {"notes": ["The valence bands are as high at the zone-boundary point k = (0.5, 0, 0), to within 0.01 eV.", "The remaining notes are on the crystal's structure and ground state.", "A non-collinear magnetic order, of which none was calculated, is likely to be lower."]}, "run_times": {"this_property": ["HSE06 single point with band energies (24 atoms, 36 k-points, bands at 5 k-points, spin-polarised): 2.3 min on 16 vCPUs (AMD EPYC)."]}}